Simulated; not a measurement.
{"material": "amorphous SiO₂/largely crystalline HfO₂ with an oxide layer of 50% Ga and 50% Lu", "family": "dipole layers between amorphous silica and largely crystalline hafnia", "design": {"dopant": "Ga", "codopant": "Lu", "share": 50}, "added_cations_1e14_per_cm2": {"Ga": 3.63, "Lu": 3.63}, "method": "Learned potentials made this structure. NEP89 quenched the two films, and PET-MAD relaxed them, and then, with every mass set to 25 u, melted the middle of the stack at 5000 K, held it at 3200 K for 4.5 ps, cooled it to 1400 K in 9 ps and then to 100 K, and relaxed it. r²SCAN at 500 eV (PAW, Γ point, dipole correction) then relaxed it for up to 12 steps, towards 0.12 eV/Å. Atoms tagged 0 stayed where the potentials put them, and those tagged 2 moved as one body. The undoped stacks' and crystalline oxides' values were calculated beforehand in the DFT code, with the same PAW files. A threshold shift is the vacuum step of a blank, which is the same stack with a layer of HfO₂, less this stack's.", "check_against_measurements": "This method missed its check: for six elements, differences between mean shifts were 0.32 V off, where 0.25 was allowed and predicting no change gives 0.44. That supports a large change's direction, and not its size. The other quantities are unchecked. No measured shift was compared for Ga. No measured shift was compared for Lu.", "limits": "There is no silicon channel, gate metal or fixed charge, and the layer was put at the interface by hand. The potentials have no explicit long-range electrostatics. PET-MAD's energies favour large dipoles more than r²SCAN's do, so it probably exaggerates differences between layers. The slab's free faces can set its gap. The melt's height is fixed by an assumed volume for each oxide, which the added thickness mostly repeats.", "note": "This is one small glass. Its step scatters from glass to glass by 0.6 to 1.2 V, depending on the layer, so only the mean of many is a prediction. A state's shares are as the DFT code divides it among the atoms, and another division would give other shares.", "zero_of_the_shifts": "The blank only adds HfO₂ to HfO₂, which should shift nothing, yet its vacuum step lies 0.26 ± 0.05 V from that of the stack with no layer, for an unknown cause. So the zero of these shifts is unsure by about that much, and those from the blank were mostly more negative than the measured ones.", "threshold_shift_of_all_cells_V": {"mean": 0.022, "standard_error": 0.071, "cells": 127, "mean_from_the_stack_with_no_layer": 0.288}, "r2SCAN": {"vacuum_step_hafnia_less_silica_eV": -2.322, "slab_gap_eV": 3.947, "highest_filled_state_shares": {"O": 0.9, "Si": 0.03, "Hf": 0.0, "Lu": 0.07, "Ga": 0.0}, "lowest_empty_state_shares": {"O": 0.4, "Si": 0.0, "Hf": 0.6, "Lu": 0.0, "Ga": 0.0}, "threshold_shift_V": 0.427, "largest_force_left_eV_per_angstrom": 0.113, "dopants": {"Ga": {"effective_coordination_number": 4.09, "oxygen_bond_angstrom": 1.869, "share_of_its_oxygens_on_Si": 0.23, "share_of_its_oxygens_on_Hf": 0.62}, "Lu": {"effective_coordination_number": 5.52, "oxygen_bond_angstrom": 2.238, "share_of_its_oxygens_on_Si": 0.42, "share_of_its_oxygens_on_Hf": 0.62}}, "Si_O_Si_bridges": 41, "oxygens_on_one_Si": 14, "O_O_bonds": 0}, "structure_from_the_learned_potentials": {"cell_angstrom": [10.5, 10.5, 29.0], "elements": "O O O O Si Si O Si Si Si Si O O Si O O O O Si O O O Si O O O Si Si O Si Si Si Si O O O O Si O O O Si O Si O O O O Si O O O O O O Si Si O Si O O O O O Si O O O O Si O O Hf O O O O O O O O O O O O O O Hf O Hf O Hf O O Hf O O O O O Hf Hf O Hf O O O O O Hf O Hf Hf Hf O Hf O Hf O Hf O O O O O O Hf Hf Hf O Hf O O O Hf Hf Hf O O O O Hf Hf O O Lu Ga Lu O O Ga O Ga O O Lu O O O Lu O Ga O O", "tags": "11100110101111110100100100100100010101110111101110000011010011101010010111211112112221122211221212112121222222211222121212121112221211212112111211111111111111111111", "positions_angstrom": [[1.833, 3.942, 11.177], [8.632, 0.72, 18.297], [2.788, 2.062, 13.1], [1.158, 9.436, 7.432], [10.282, 9.322, 8.238], [7.694, 4.143, 14.078], [2.02, 8.913, 11.382], [3.871, 9.848, 6.746], [7.942, 0.675, 15.176], [7.702, 5.45, 6.697], [3.678, 0.283, 9.616], [4.015, 7.22, 10.876], [0.819, 6.426, 10.972], [2.558, 3.663, 12.604], [3.937, 8.554, 13.147], [6.382, 0.911, 14.674], [6.388, 6.367, 6.498], [0.757, 7.045, 13.573], [8.786, 3.986, 9.09], [4.925, 8.612, 6.576], [10.262, 4.524, 9.494], [4.45, 1.598, 9.067], [5.206, 7.167, 7.259], [9.773, 8.759, 12.234], [5.641, 7.363, 8.824], [8.546, 9.056, 5.658], [7.417, 6.619, 12.361], [4.771, 2.083, 7.554], [7.656, 3.997, 5.963], [1.177, 5.022, 10.126], [1.164, 9.407, 5.82], [3.706, 4.853, 8.154], [9.131, 0.048, 6.061], [4.76, 5.036, 9.426], [3.899, 6.18, 7.218], [8.129, 3.287, 10.398], [9.299, 10.493, 7.69], [7.662, 2.209, 11.539], [8.978, 0.155, 14.019], [7.014, 5.437, 13.377], [9.624, 7.906, 7.777], [10.408, 7.199, 12.164], [1.252, 2.048, 15.428], [9.469, 10.372, 12.477], [4.345, 9.897, 10.811], [0.422, 7.996, 5.412], [2.194, 0.726, 10.123], [6.534, 6.408, 11.033], [5.225, 6.464, 10.098], [3.931, 3.467, 7.322], [6.352, 2.299, 7.422], [4.395, 0.877, 6.511], [0.125, 0.099, 5.354], [2.744, 9.601, 5.561], [4.06, 4.205, 12.788], [1.178, 10.191, 10.843], [9.46, 7.758, 6.142], [1.563, 4.217, 13.761], [7.792, 2.586, 6.768], [8.871, 6.288, 5.921], [6.092, 1.977, 11.543], [8.445, 0.752, 11.549], [6.443, 6.35, 16.304], [8.246, 1.367, 5.779], [3.62, 8.631, 11.6], [8.867, 2.793, 7.979], [0.432, 0.471, 12.057], [2.251, 5.004, 8.853], [7.91, 5.144, 8.303], [2.627, 1.713, 14.732], [3.472, 9.816, 8.334], [0.081, 9.585, 9.788], [4.863, 0.383, 16.002], [3.167, 7.518, 18.0], [1.503, 9.427, 23.643], [6.342, 3.645, 14.87], [0.435, 7.619, 17.74], [0.896, 3.883, 17.994], [5.736, 6.091, 19.294], [6.745, 5.928, 23.646], [5.735, 9.254, 19.262], [3.565, 6.367, 14.999], [1.817, 7.676, 21.826], [9.56, 9.431, 23.593], [9.557, 5.936, 23.601], [0.513, 9.281, 19.663], [0.434, 2.426, 20.067], [5.598, 0.679, 23.214], [4.348, 4.186, 21.633], [8.19, 5.932, 22.124], [3.279, 9.463, 19.959], [4.372, 7.66, 19.56], [4.347, 0.679, 21.628], [7.073, 4.181, 21.83], [7.325, 5.779, 18.075], [7.072, 0.68, 21.83], [7.68, 9.779, 16.114], [4.303, 5.939, 23.591], [8.699, 4.157, 17.862], [3.519, 4.599, 17.707], [5.601, 4.18, 23.218], [4.638, 0.621, 19.406], [7.071, 7.68, 21.832], [4.616, 4.211, 19.374], [1.82, 0.679, 21.826], [9.6, 0.68, 21.64], [9.559, 2.43, 23.595], [6.746, 9.43, 23.646], [1.818, 4.182, 21.82], [2.935, 9.428, 22.11], [4.304, 9.431, 23.583], [10.091, 0.563, 19.641], [7.178, 7.922, 15.205], [0.355, 0.678, 23.221], [9.599, 4.182, 21.641], [5.597, 7.68, 23.218], [0.516, 5.91, 19.599], [0.356, 4.179, 23.222], [8.475, 5.864, 19.91], [0.353, 7.677, 23.224], [1.824, 8.596, 15.75], [1.502, 5.925, 23.644], [9.047, 7.552, 15.37], [1.502, 2.432, 23.637], [8.373, 2.64, 19.967], [3.252, 2.44, 19.746], [7.371, 2.438, 18.226], [2.938, 5.93, 22.113], [8.188, 9.43, 22.122], [4.305, 2.431, 23.582], [9.896, 4.149, 19.587], [6.746, 2.43, 23.642], [6.095, 4.072, 17.769], [8.154, 7.701, 18.058], [8.19, 2.43, 22.12], [9.791, 7.638, 19.476], [2.937, 2.432, 22.108], [5.738, 2.401, 19.59], [8.495, 9.379, 19.996], [9.6, 7.677, 21.64], [3.231, 5.849, 19.979], [1.871, 5.894, 18.05], [7.436, 9.608, 18.237], [4.347, 7.678, 21.63], [1.029, 5.743, 16.086], [1.939, 9.385, 17.912], [1.909, 5.837, 14.4], [5.23, 2.506, 13.329], [3.996, 2.459, 15.399], [8.455, 1.933, 16.068], [0.281, 7.53, 15.778], [8.994, 4.521, 14.887], [1.742, 2.379, 18.701], [6.135, 0.784, 17.717], [5.101, 8.903, 15.728], [4.833, 4.768, 15.886], [3.218, 0.193, 14.866], [8.991, 6.402, 12.035], [7.064, 7.945, 13.241], [10.271, 3.408, 16.021], [7.98, 2.938, 13.002], [3.472, 8.305, 14.872], [3.641, 0.357, 17.697], [0.983, 0.834, 18.119]]}, "structure_after_r2SCAN": {"cell_angstrom": [10.5, 10.5, 29.0], "elements": "O O O O Si Si O Si Si Si Si O O Si O O O O Si O O O Si O O O Si Si O Si Si Si Si O O O O Si O O O Si O Si O O O O Si O O O O O O Si Si O Si O O O O O Si O O O O Si O O Hf O O O O O O O O O O O O O O Hf O Hf O Hf O O Hf O O O O O Hf Hf O Hf O O O O O Hf O Hf Hf Hf O Hf O Hf O Hf O O O O O O Hf Hf Hf O Hf O O O Hf Hf Hf O O O O Hf Hf O O Lu Ga Lu O O Ga O Ga O O Lu O O O Lu O Ga O O", "tags": "11100110101111110100100100100100010101110111101110000011010011101010010111211112112221122211221212112121222222211222121212121112221211212112111211111111111111111111", "positions_angstrom": [[1.855, 3.833, 11.08], [8.462, 0.426, 18.072], [2.722, 1.837, 12.904], [1.158, 9.436, 7.432], [10.282, 9.322, 8.238], [7.591, 3.918, 13.923], [2.049, 8.843, 11.348], [3.871, 9.848, 6.746], [7.817, 0.417, 14.984], [7.702, 5.45, 6.697], [3.705, 0.266, 9.614], [4.018, 7.136, 10.823], [0.838, 6.347, 10.931], [2.518, 3.458, 12.506], [3.994, 8.41, 13.074], [6.262, 0.642, 14.473], [6.388, 6.367, 6.498], [0.653, 6.863, 13.495], [8.786, 3.986, 9.09], [4.925, 8.612, 6.576], [10.263, 4.486, 9.482], [4.45, 1.598, 9.067], [5.206, 7.167, 7.259], [9.722, 8.598, 12.088], [5.641, 7.363, 8.824], [8.546, 9.056, 5.658], [7.401, 6.433, 12.245], [4.771, 2.083, 7.554], [7.656, 3.997, 5.963], [1.186, 4.954, 10.091], [1.164, 9.407, 5.82], [3.706, 4.853, 8.154], [9.131, 0.048, 6.061], [4.773, 4.979, 9.394], [3.899, 6.18, 7.218], [8.138, 3.245, 10.378], [9.299, 10.493, 7.69], [7.638, 2.044, 11.358], [8.866, -0.045, 13.836], [6.962, 5.248, 13.243], [9.624, 7.906, 7.777], [10.349, 7.058, 12.064], [1.157, 1.768, 15.217], [9.424, 10.212, 12.321], [4.374, 9.841, 10.789], [0.422, 7.996, 5.412], [2.226, 0.693, 10.16], [6.555, 6.236, 10.912], [5.229, 6.405, 10.041], [3.931, 3.467, 7.322], [6.352, 2.299, 7.422], [4.395, 0.877, 6.511], [0.125, 0.099, 5.354], [2.744, 9.601, 5.561], [4.009, 3.99, 12.826], [1.214, 10.129, 10.83], [9.46, 7.758, 6.142], [1.457, 3.967, 13.628], [7.792, 2.586, 6.768], [8.871, 6.288, 5.921], [6.073, 1.793, 11.288], [8.453, 0.608, 11.352], [6.277, 6.056, 16.066], [8.246, 1.367, 5.779], [3.648, 8.554, 11.537], [8.867, 2.793, 7.979], [0.409, 0.328, 12.058], [2.251, 5.004, 8.853], [7.91, 5.144, 8.303], [2.532, 1.438, 14.52], [3.472, 9.816, 8.334], [0.103, 9.561, 9.783], [4.725, 0.131, 15.803], [3.029, 7.225, 17.751], [1.348, 9.123, 23.369], [6.25, 3.4, 14.692], [0.276, 7.333, 17.501], [0.774, 3.592, 17.774], [5.578, 5.801, 19.031], [6.591, 5.624, 23.372], [5.571, 8.967, 19.018], [3.437, 6.156, 14.816], [1.663, 7.372, 21.552], [9.406, 9.128, 23.319], [9.402, 5.632, 23.326], [0.346, 8.983, 19.418], [0.286, 2.126, 19.825], [5.443, 0.375, 22.94], [4.193, 3.882, 21.359], [8.035, 5.628, 21.85], [3.116, 9.163, 19.697], [4.237, 7.371, 19.293], [4.193, 0.375, 21.354], [6.919, 3.877, 21.556], [7.164, 5.475, 17.807], [6.918, 0.376, 21.556], [7.582, 9.518, 15.9], [4.149, 5.635, 23.317], [8.566, 3.871, 17.6], [3.371, 4.318, 17.442], [5.447, 3.876, 22.943], [4.491, 0.339, 19.157], [6.917, 7.377, 21.558], [4.467, 3.923, 19.098], [1.666, 0.375, 21.552], [9.445, 0.376, 21.366], [9.405, 2.126, 23.32], [6.592, 9.127, 23.372], [1.664, 3.879, 21.546], [2.781, 9.124, 21.836], [4.15, 9.127, 23.309], [9.937, 0.264, 19.38], [7.047, 7.655, 15.025], [0.2, 0.374, 22.947], [9.444, 3.879, 21.367], [5.443, 7.376, 22.944], [0.353, 5.622, 19.353], [0.201, 3.875, 22.947], [8.314, 5.563, 19.646], [0.198, 7.373, 22.95], [1.699, 8.344, 15.578], [1.347, 5.621, 23.37], [8.904, 7.265, 15.172], [1.348, 2.128, 23.363], [8.219, 2.363, 19.704], [3.09, 2.15, 19.505], [7.233, 2.158, 17.955], [2.784, 5.626, 21.838], [8.033, 9.126, 21.848], [4.15, 2.127, 23.308], [9.751, 3.856, 19.327], [6.592, 2.126, 23.367], [5.94, 3.782, 17.52], [7.967, 7.411, 17.799], [8.035, 2.126, 21.846], [9.617, 7.34, 19.199], [2.782, 2.128, 21.834], [5.584, 2.114, 19.332], [8.334, 9.078, 19.739], [9.446, 7.373, 21.366], [3.072, 5.551, 19.715], [1.732, 5.613, 17.827], [7.272, 9.319, 17.995], [4.192, 7.375, 21.356], [0.89, 5.456, 15.888], [1.79, 9.096, 17.701], [1.802, 5.596, 14.236], [5.215, 2.21, 13.116], [3.901, 2.161, 15.214], [8.321, 1.677, 15.876], [0.152, 7.263, 15.532], [8.911, 4.282, 14.695], [1.594, 2.07, 18.452], [5.985, 0.497, 17.483], [4.988, 8.651, 15.629], [4.664, 4.49, 15.604], [3.093, -0.088, 14.646], [8.971, 6.212, 11.93], [7.016, 7.772, 13.076], [10.19, 3.156, 15.8], [7.842, 2.682, 12.879], [3.359, 8.079, 14.727], [3.472, 0.106, 17.472], [0.809, 0.544, 17.863]]}, "run_times": ["melt and quench of 2 cells with the learned potential PET-MAD, 64 runs (164 atoms): 2,019 to 6,539 s each on 4 vCPUs (AMD EPYC, Intel Xeon).", "r²SCAN relaxation, 128 runs (164 atoms): 152 to 1,283 s each on 16 vCPUs (AMD EPYC, Intel Xeon).", "HSE06 single point, 3 runs (164 atoms): 629 to 732 s each on 16 vCPUs (AMD EPYC)."]}